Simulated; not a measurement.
{"formula": "Y2Al2GeSi", "space_group": "Amm2", "property": "Bader charges", "method": {"name": "r²SCAN, with Bader's analysis of the density", "program": "our DFT code", "known_error": "In our tests on over 100 crystals, our DFT code's and VASP's mean charges of an element differed by 0.01 e in the median, and by about 0.3 e at most, in perchlorates, where our DFT code's match a calculation with all the electrons."}, "notes": ["A Bader charge is not an oxidation state: in a salt it's usually smaller, and in an alloy it also counts how the atoms share the space.", "Our own script averages the atoms' charges, and gives any maximum of the density on a bond between two like atoms of a non-metal or metalloid to those atoms.", "Electrons between the atoms, as in an electride, count as an atom's unless the density has a maximum there."], "values": {"mean_charges_e": {"Y": 1.56, "Al": 0.66, "Ge": -2.11, "Si": -2.31}, "mean_basin_volumes_Å3": {"Y": 16.1, "Al": 14.9, "Ge": 28.7, "Si": 29.0}}, "structure": {"cell": {"a": 5.732, "b": 4.012, "c": 10.401}, "sites": [["Y", "2a", 0, 0, 0], ["Y", "2b", 0.5, 0, 0.3841], ["Al", "4c", 0.2536, 0, 0.6888], ["Ge", "2a", 0, 0, 0.2939], ["Si", "2b", 0.5, 0, 0.0899]], "relaxed_in": "r²SCAN", "starting_structure": "a calculated one from the Open Quantum Materials Database"}, "ground_state": {"method": "r²SCAN", "program": "our DFT code", "energy_above_hull_meV_per_atom": 0, "magnetic_order": "none"}, "run_times": {"this_property": ["Our DFT code, r²SCAN single point with Bader charges (6 atoms, 768 k-points): 26 s on 4 vCPUs (AMD EPYC)."]}}